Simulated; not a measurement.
{"formula": "C14H10O4S2", "space_group": "C2/c", "property": "relaxed structure and formation energy", "method": {"name": "r²SCAN+rVV10", "program": "dft", "known_error": "On molecular and organic crystals with hydrogen in our tests, none with a Hubbard U, it put 14 formation energies 0.1 eV per atom below their measured enthalpies, and made volumes 5% too small, on average. Its competing phases and elements may have used any of our builds. Put on one zero, their energies agreed within 0.13 meV per atom in nine of ten, but about one magnetic run in fifty ended in another state."}, "notes": ["The hull is built from a list of measured and predicted phases of these elements, in the same method. Most of those were relaxed by a learned potential and then loosely by DFT, which in a few left the potential's cell as it was.", "The formation energy leaves out zero-point energy, which matters with so much hydrogen.", "The cohesive energy is relative to free atoms, and not to free molecules.", "An organic compound can lie far above the hull and still keep, since its bonds change only over high barriers.", "The groups are judged by their atoms' distances, and leave out bonds to metals.", "A label such as C1 counts that element's sites, in the structure's order.", "The formation energy is relative to graphite, H₂ molecules, O₂ molecules and orthorhombic S₈.", "Our list of phases has no other structure of this formula, so none was compared.", "In a crystal of molecules, the gap in r²SCAN+rVV10 was typically 35 to 45% narrower than by G₀W₀ in our tests."], "structure": {"cell": {"a": 14.682, "b": 4.894, "c": 17.219, "beta": 92.46}, "sites": [["C", "8f", 0.0625, 0.2054, 0.0499], ["C", "8f", 0.0692, 0.1612, 0.6481], ["C", "8f", 0.1136, -0.0131, 0.0918], ["C", "8f", 0.1158, 0.3669, 0.6886], ["C", "8f", 0.2043, 0.0686, 0.5763], ["C", "8f", 0.2064, 0.4254, 0.6726], ["C", "8f", 0.2503, 0.2751, 0.6169], ["H", "8f", -0.0013, 0.116, 0.6591], ["H", "8f", 0.0697, 0.4895, 0.9738], ["H", "8f", 0.1797, 0.1769, 0.3956], ["H", "8f", 0.2383, 0.0474, 0.0327], ["H", "8f", 0.2421, 0.4105, 0.2035], ["O", "8f", 0.0174, 0.2591, 0.4361], ["O", "8f", 0.108, 0.3355, -0.0026], ["S", "8f", 0.0683, 0.4322, 0.2626]], "relaxed_in": "r²SCAN+rVV10", "before_relaxation": {"source": "a measured one from the Crystallography Open Database", "space_group": "C2/c", "cell": {"a": 14.762, "b": 5.088, "c": 17.567, "beta": 92.11}, "sites": [["C", "8f", 0.0625, 0.2157, 0.052], ["C", "8f", 0.0682, 0.1332, 0.6495], ["C", "8f", 0.1123, 0.0058, 0.0943], ["C", "8f", 0.1148, 0.3314, 0.6895], ["C", "8f", 0.2021, 0.0497, 0.5791], ["C", "8f", 0.2045, 0.3862, 0.6733], ["C", "8f", 0.2472, 0.2459, 0.6186], ["H", "8f", 0.0082, 0.0951, 0.6598], ["H", "8f", 0.0737, 0.4511, 0.9813], ["H", "8f", 0.1929, 0.2163, 0.3919], ["H", "8f", 0.2315, 0.0458, 0.0422], ["H", "8f", 0.2355, 0.4814, 0.1998], ["O", "8f", 0.0181, 0.2673, 0.4345], ["O", "8f", 0.1066, 0.3397, 0.0016], ["S", "8f", 0.0673, 0.4748, 0.2622]]}}, "values": {"formation_energy_eV_per_atom": -0.274, "energy_above_hull_meV_per_atom": 175, "cohesive_energy_eV_per_atom": 5.23, "band_gap_eV": 2.5, "gap_is_direct": true, "least_direct_gap_eV": 2.5, "density_g_per_cm3": 1.65, "volume_Å3_per_atom": 10.3, "magnetic_order": "none", "covalent_groups_of_non_metals_per_formula_unit": {"C14H10O4S2": 1}, "dimensions_of_bonding": 0, "is_polar": false, "nearest_neighbours_Å": {"H–O": 1.01, "C–H": 1.08, "C–O": 1.24, "C–C": 1.39, "C–S": 1.78}, "neighbours": {"C1": "2 O at 1.24 and 1.31 Å (123° apart) and 1 C at 1.48 Å", "C2, C5, C6 and C7": "1 H at 1.08 to 1.09 Å and 2 C at 1.39 to 1.40 Å (C–C–C 119 to 120°)", "C3": "3 C (1 at 1.39, 1 at 1.40 and 1 at 1.48 Å)", "C4": "2 C at 1.39 and 1.40 Å (120° apart) and 1 S at 1.78 Å", "H1, H3, H4 and H5": "1 C at 1.08 to 1.09 Å", "H2": "1 O at 1.01 Å, facing 1 O at 1.58 Å (O–H···O 176°)", "O1": "1 C at 1.24 Å", "O2": "1 H at 1.01 Å and 1 C at 1.31 Å", "S": "1 C at 1.78 Å and 1 S at 2.03 Å (C–S–S 105°)"}, "lowest_mixture_of_other_formulas": [{"formula": "C", "share_of_atoms": 0.45}, {"formula": "H2O", "space_group": "R-3", "share_of_atoms": 0.4, "formation_energy_eV_per_atom": -1.067, "structure_is_from": "the Materials Project"}, {"formula": "CH4", "space_group": "I-43m", "share_of_atoms": 0.083, "formation_energy_eV_per_atom": -0.258, "structure_is_from": "the Materials Project"}, {"formula": "S", "share_of_atoms": 0.067}], "energy_above_that_mixture_meV_per_atom": 175}, "measured": ["Measured at 295 K: a = 14.762 Å, b = 5.088 Å, c = 17.567 Å and β = 92.11° (Rowland et al., Crystal Growth & Design, 2010; COD 4502572). The relaxed volume is 6.2% smaller. In the measured cell, the relaxed fractional coordinates put every atom but H within 0.22 Å of its measured place, and every H within 0.38 Å. A measured place of H is often rough, above all where it was found with X-rays, which hardly see H and put it too near the atom that it is bonded to."], "notes_on_the_results": {"notes": ["DFT reaches this structure both by itself and after a learned potential has taken the relaxation's first steps. No distortion of lower symmetry was looked for, except any that an order of spins or orbitals brings, so the crystal may be unstable against one.", "Its volume ends 6% smaller than in the measured structure from which it began. The calculation leaves out thermal and zero-point expansion.", "The strongest bonds, judged by their lengths, form separate C₁₄H₁₀O₄S₂ groups, and the shortest contact between those is H–O at 1.58 Å. Between atoms other than H it is O–O at 2.59 Å.", "No moments survive from a start with parallel spins.", "The band gap is direct, at the zone-boundary point k = (0.5, 0.5, −0.5). Here k is in the reciprocal axes of the conventional cell."]}, "run_times": {"relaxation_and_ground_state": ["The learned potential PET-MAD, first guess at the structure, which DFT may not use (60 atoms): 28 s on 4 vCPUs (AMD EPYC).", "r²SCAN+rVV10 single point, 2 runs (60 atoms, 15 k-points, spin-polarised): 8 to 9 s each on 16 vCPUs (AMD EPYC).", "r²SCAN+rVV10 relaxation, 3 runs (60 atoms): from 13 s (15 k-points, 10 steps) to 34 s (15 k-points, 14 steps) on 16 vCPUs, summing to 63 s.", "r²SCAN+rVV10 single point with band energies, 2 runs (60 atoms, 15 k-points): 7 s (bands at 18 k-points) and 11 s (bands at 35 k-points) on 16 vCPUs (AMD EPYC).", "Together these used 28 vCPU-minutes."]}}